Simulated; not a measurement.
{"formula": "MgHg3S4", "space_group": "P-43m", "property": "point defect", "of": {"defect": "Mg on Hg's site"}, "method": {"name": "r²SCAN+rVV10 supercell at one k-point, searched from several starting structures in PBEsol, corrected for its size, and set against HSE06's band edges", "program": "VASP 6.6.1, with our DFT code for the band edges and the permittivity, and pydefect 0.10.1 for the correction"}, "notes": ["Charges from +2 to −2 were calculated, in a supercell of 48 atoms whose images lie 10.1 Å apart. There, at one mean-value k-point, away from Γ, VASP relaxed 17 defect structures with PBEsol, and then, with r²SCAN+rVV10, the best at each charge that the defect held. A relaxation stops, often at its first step in the second functional, once it is predicted to gain under 4 meV more in the first or 8 meV in the second, and that gain is counted. One that runs out of steps may have up to 50 meV left. The size correction (after Kumagai and Oba) uses a static permittivity of 16.6.", "An electron that might trap itself beside it wasn't sought. Only the nearest neighbours are listed, so longer bonds may be left out.", "The remaining notes are on the crystal's structure and ground state.", "Without spin–orbit coupling, a narrow gap in r²SCAN+rVV10 of a compound of Sb, Te, Hg or Tl can be too wide as well as too narrow."], "caution": "Some of these results are doubtful; see the notes after them.", "values": {"host_band_gap_eV": 1.37, "stable_charges": [0], "transition_levels": [], "formation_energy_with_fermi_level_at_valence_band_top_eV": {"+2": 0.2, "0": -0.01}, "formation_energy_with_fermi_level_in_mid_gap_eV": -0.01, "growth_for_these_energies": {"favours_the_defect": "most", "chemical_potentials_from_elements_at_0_K_eV": {"Mg": -2.92, "Hg": 0.0}, "in_equilibrium_with": ["the phases into which the crystal would decompose, in its place", "solid HgS from the Materials Project", "solid MgS from the Materials Project"]}}, "structure": {"cell": {"a": 5.83}, "sites": [["Mg", "1a", 0, 0, 0], ["Hg", "3c", 0, 0.5, 0.5], ["S", "4e", 0.2422, 0.2422, 0.2422]], "relaxed_in": "r²SCAN+rVV10", "starting_structure": "a calculated one from the Alexandria database"}, "ground_state": {"method": "r²SCAN+rVV10", "program": "our DFT code", "energy_above_hull_meV_per_atom": 54, "magnetic_order": "none"}, "notes_on_the_results": {"notes": ["Aligned by the mean electrostatic potential, HSE06's valence-band top lies 0.35 eV below r²SCAN+rVV10's, and its conduction-band bottom 0.26 eV above r²SCAN+rVV10's, whose gap is 0.76 eV with the supercell's settings. These values leave out spin–orbit coupling, which narrows the ground state's gap by 0.03 eV. Unless it is said below, a deep level stays put while those edges move, so its depth changes by that edge's shift.", "The defect is neutral at every Fermi level, with no level in the gap. No positive state was found to be stable in the gap (though the crossing (+2/0) lies only 0.10 eV inside the valence band).", "At a charge of 0, it has 4 S at 2.44 Å, where Hg had 4 S at 2.55 Å.", "At a charge of +2 it or the atoms near it can rearrange, but the best such structure that was found misses being stable by 0.21 eV where it comes nearest: it has 4 S at 2.36 to 2.47 Å, where Hg had 4 S at 2.55 Å, and lies 0.4 Å off the site, and 2 S atoms have moved 1.0 to 1.1 Å off their sites, and two S have formed a bond of 2.13 Å.", "These energies put the crystal 54 meV per atom above its competing phases of other formulas, so it is taken as level with them, which narrows the chemical potentials' range or fixes them.", "No growth is in equilibrium with so unstable a crystal. Its own atoms' chemical potentials are on average 0.05 eV higher than those that are used, and one element's may be many times that, which would shift the formation energies, but not the levels."], "on_the_method": {"known_error": "This sort of defect wasn't checked systematically, but donors' levels deeper than 0.1 eV were 0.4 eV from measured ones on average, and anion vacancies' 0.6 eV; formation energies were 0.5 eV off for Schottky and Frenkel pairs, nearly all in halides, and a like calculation of neutral oxygen vacancies was 0.8 eV off."}}, "run_times": {"this_property": ["Our DFT code, r²SCAN single point, 2 runs (8 atoms): 7 s (54 k-points) and 13 s (256 k-points) on 4 vCPUs (Intel Xeon).", "Our DFT code, r²SCAN single point with band energies, 2 runs (8 atoms, 108 k-points): 5 s (bands at 3 k-points) and 9 s (bands at 51 k-points) on 4 vCPUs.", "Our DFT code, HSE06 single point (8 atoms, 5×5×5 k-mesh): 22 s on 16 vCPUs (AMD EPYC).", "Our DFT code, r²SCAN single point with band energies (8 atoms, 5×5×5 k-mesh, bands at 4 k-points): 6 s on 4 vCPUs (AMD EPYC).", "Our DFT code, r²SCAN DFPT Γ-point phonons, permittivity and Born charges with their ground state (8 atoms, 108 k-points, 9×9×9 k-mesh for the density and further k-points of its own for the field's response): 50 s on 16 vCPUs (AMD EPYC).", "pydefect, finite-size charge corrections, 15 runs: 2 to 3 s each on 4 vCPUs (Intel Xeon), summing to 39 s.", "Its runs, timed or not, include those on the perfect crystal, and any on an element, but not those behind its hull of competing phases."]}}